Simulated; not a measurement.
{"material": "amorphous SiSnO₄ on Ga₂AsSb", "family": "amorphous insulators on silicon, germanium and other cubic channels", "design": {"channel": "Ga2AsSb", "host": "Sn", "guest": "Si", "share": 0.5, "nitrogen": 0}, "what": "one periodic stack of amorphous SiSnO₄ and Ga₂AsSb(001), with two interfaces", "formula": "Ga48Sn26As20O116Sb20Si26", "method": "A stack is periodic, with two abrupt interfaces on Ga₂AsSb(001), and has no native oxide, interlayer, hydrogen or fixed charge. Both of the channel's faces end in Ga. The insulator has just enough extra anions to take the electrons of the faces' cut bonds. The channel is an unstrained, ordered cell of eight atoms, and not a random alloy. The insulator was melted and quenched between the faces by the learned potential PET-MAD, with every mass set to 25 u, under restraints that keep the channel whole, its back bonds free of anions, the anions apart and the film unpolarised. Then r²SCAN relaxed it for up to about eight steps at one k-point, with the channel's inner planes held, and lined up the two sides by the potentials at their atoms. The insulator's edges are medians over 6 cells of the glass alone, which PET-MAD quenched and r²SCAN relaxed. They are from PBE0 with 1/ε∞ of exact exchange, in one snapshot of PET-MAD's zero-point and 300 K vibrations. The channel's edges are HSE06's at r²SCAN's lattice, with the valence edge raised as spin–orbit coupling raises r²SCAN's. The code is our DFT code, but for the channel's lattice and spin–orbit shift and the glass's ε∞, which are VASP's.", "check_against_measurements": {"summary": "This method failed its check, against internal photoemission from one group on 12 channels and photoemission from seven groups on silicon. Between channels, a change in the insulator's conduction edge over the channel's valence edge was 0.68 eV off (root mean square), where 0.5 was allowed and predicting no change gives 0.70. A change of insulator was 0.69 eV off for electrons, against 0.64, and 0.87 for holes, against 0.92. Without silica, both were about twice as far off as predicting no change. Against internal photoemission, the conduction edges of insulators other than silica lay 0.5 eV too low on silicon, on average, and 0.5 eV too high on germanium. Barriers for holes were 0.7 eV too high on average, and Al₂O₃'s and HfO₂'s on silicon 0.9 to 2.3 eV too high. Nine of the alloy channels weren't compared, SiGe among them. The channel's gap, which the barrier for electrons subtracts, is unchecked, as are the density, the permittivity and the bonds.", "properties": {}}, "caveats": ["The potential feels no long-range field, and it sets where the ions near the interface end up, and so the interface's dipole. Melting eight pairs again in r²SCAN moved their mean barriers by up to 0.7 eV, and the standard errors leave that out.", "A stack has a gap if r²SCAN gives it over 0.3 eV at its one k-point. The others are averaged in, and the mean is unsound if they are the majority.", "By our own rule, a cell is partly crystallised if its cations' strongest Bragg peak is over half a perfect crystal's. Glassy ones have 0.15 to 0.4 of it, and some lie between.", "The hybrid's gaps of these glasses can miss those of real films by about 2 eV either way. Silica's is 9.9 eV against a measured 8.9 (Afanas'ev and Stesmans, 2000)."], "this_stack": {"electron_barrier_ev": null, "hole_barrier_ev": null, "r2scan_gap_at_one_k_point_ev": 0.042}, "mean_of_all_stacks": {"electron_barrier_ev": null, "hole_barrier_ev": null, "percent_with_a_gap": 10.0}, "partly_crystallised": false, "strongest_bragg_peak_of_the_cations": 0.213, "mean_atom_of_the_channel_faces": {"bonds_to_insulator_anions": 2.062, "bonds_to_insulator_cations": 0.062, "bonds_along_the_face": 0.0, "share_with_under_four_bonds": 0.062}, "largest_force_left_ev_angstrom": 0.126, "quench_ps": 14.4, "structure_from_learned_potential": {"lattice_angstrom": [[11.814, 0.0, 0.0], [0.0, 11.814, 0.0], [0.0, 0.0, 34.047]], "sites_fractional": [["Ga", 0.9788, 0.9547, 0.4319], ["Ga", 0.2433, 0.3304, 0.4536], ["Ga", 0.9976, 0.4458, 0.43], ["Ga", 0.2786, 0.7997, 0.4298], ["Ga", 0.5043, 0.9908, 0.4216], ["Ga", 0.7612, 0.2886, 0.4413], ["Ga", 0.4728, 0.4583, 0.42], ["Ga", 0.7534, 0.7802, 0.4405], ["As", 0.1356, 0.3572, 0.3866], ["Sb", 0.3598, 0.1377, 0.3956], ["As", 0.126, 0.8755, 0.3846], ["Sb", 0.3694, 0.6309, 0.3899], ["As", 0.6323, 0.3692, 0.3878], ["Sb", 0.8634, 0.1208, 0.3969], ["As", 0.6403, 0.8752, 0.3847], ["Sb", 0.8759, 0.6222, 0.3979], ["Ga", 0.0041, 0.2365, 0.3492], ["Ga", 0.2455, 0.0102, 0.3471], ["Ga", 0.0061, 0.7423, 0.3484], ["Ga", 0.2367, 0.4988, 0.3466], ["Ga", 0.5035, 0.2393, 0.3487], ["Ga", 0.746, 0.0073, 0.3455], ["Ga", 0.514, 0.7497, 0.3468], ["Ga", 0.7447, 0.5067, 0.3487], ["As", 0.125, 0.125, 0.3036], ["Sb", 0.375, 0.375, 0.3036], ["As", 0.125, 0.625, 0.3036], ["Sb", 0.375, 0.875, 0.3036], ["As", 0.625, 0.125, 0.3036], ["Sb", 0.875, 0.375, 0.3036], ["As", 0.625, 0.625, 0.3036], ["Sb", 0.875, 0.875, 0.3036], ["Ga", 0.0087, 0.0, 0.2602], ["Ga", 0.2413, 0.25, 0.2602], ["Ga", 0.0087, 0.5, 0.2602], ["Ga", 0.2413, 0.75, 0.2602], ["Ga", 0.5087, 0.0, 0.2602], ["Ga", 0.7413, 0.25, 0.2602], ["Ga", 0.5087, 0.5, 0.2602], ["Ga", 0.7413, 0.75, 0.2602], ["As", 0.125, 0.375, 0.2169], ["Sb", 0.375, 0.125, 0.2169], ["As", 0.125, 0.875, 0.2169], ["Sb", 0.375, 0.625, 0.2169], ["As", 0.625, 0.375, 0.2169], ["Sb", 0.875, 0.125, 0.2169], ["As", 0.625, 0.875, 0.2169], ["Sb", 0.875, 0.625, 0.2169], ["Ga", 0.0087, 0.25, 0.1735], ["Ga", 0.2413, 0.0, 0.1735], ["Ga", 0.0087, 0.75, 0.1735], ["Ga", 0.2413, 0.5, 0.1735], ["Ga", 0.5087, 0.25, 0.1735], ["Ga", 0.7413, 0.0, 0.1735], ["Ga", 0.5087, 0.75, 0.1735], ["Ga", 0.7413, 0.5, 0.1735], ["As", 0.125, 0.125, 0.1301], ["Sb", 0.375, 0.375, 0.1301], ["As", 0.125, 0.625, 0.1301], ["Sb", 0.375, 0.875, 0.1301], ["As", 0.625, 0.125, 0.1301], ["Sb", 0.875, 0.375, 0.1301], ["As", 0.625, 0.625, 0.1301], ["Sb", 0.875, 0.875, 0.1301], ["Ga", 0.0154, 0.9924, 0.0865], ["Ga", 0.246, 0.246, 0.0871], ["Ga", 0.0038, 0.5102, 0.0875], ["Ga", 0.2504, 0.7376, 0.0871], ["Ga", 0.503, 0.01, 0.0873], ["Ga", 0.7459, 0.2406, 0.0858], ["Ga", 0.5174, 0.4957, 0.0841], ["Ga", 0.7397, 0.7489, 0.0856], ["As", 0.1336, 0.3857, 0.0511], ["Sb", 0.3817, 0.1359, 0.0403], ["As", 0.137, 0.8641, 0.0466], ["Sb", 0.3803, 0.6188, 0.0405], ["As", 0.6434, 0.3738, 0.0437], ["Sb", 0.8706, 0.1001, 0.0438], ["As", 0.6117, 0.8754, 0.049], ["Sb", 0.8791, 0.6334, 0.0398], ["Ga", 0.9952, 0.2653, 0.0216], ["Ga", 0.2653, 0.9757, 0.0049], ["Ga", 0.0493, 0.7322, 0.9982], ["Ga", 0.2366, 0.4984, 0.9977], ["Ga", 0.5472, 0.2387, 0.9979], ["Ga", 0.7039, 0.9932, 0.9995], ["Ga", 0.4737, 0.7888, 0.0013], ["Ga", 0.7843, 0.4722, 0.9963], ["O", 0.0866, 0.6035, 0.7789], ["O", 0.8289, 0.688, 0.527], ["O", 0.0646, 0.1018, 0.5975], ["Si", 0.1074, 0.4594, 0.6568], ["O", 0.2359, 0.1393, 0.6429], ["O", 0.9419, 0.6662, 0.8834], ["O", 0.1171, 0.7851, 0.8529], ["O", 0.2995, 0.6894, 0.8131], ["Sn", 0.7931, 0.6801, 0.8508], ["Si", 0.1281, 0.5347, 0.5025], ["O", 0.888, 0.5532, 0.5867], ["Sn", 0.3831, 0.3916, 0.8301], ["O", 0.8127, 0.4096, 0.804], ["O", 0.5211, 0.2826, 0.9477], ["O", 0.9681, 0.0522, 0.7321], ["Si", 0.5495, 0.5252, 0.576], ["O", 0.3626, 0.899, 0.6597], ["O", 0.5508, 0.5548, 0.7015], ["O", 0.0663, 0.2404, 0.9714], ["Sn", 0.7678, 0.821, 0.6492], ["O", 0.0009, 0.9808, 0.9093], ["Sn", 0.7011, 0.3225, 0.5361], ["O", 0.0141, 0.79, 0.7376], ["O", 0.599, 0.2476, 0.6855], ["O", 0.8687, 0.8933, 0.7788], ["O", 0.2911, 0.2404, 0.7118], ["Si", 0.541, 0.0337, 0.5095], ["O", 0.6273, 0.7631, 0.4705], ["O", 0.2807, 0.7535, 0.5514], ["Sn", 0.973, 0.125, 0.8814], ["O", 0.6592, 0.1364, 0.9978], ["Si", 0.5167, 0.1927, 0.6523], ["O", 0.125, 0.1677, 0.9049], ["Si", 0.0242, 0.5623, 0.5782], ["O", 0.0337, 0.7552, 0.9448], ["Sn", 0.161, 0.8216, 0.5861], ["O", 0.2449, 0.2263, 0.4912], ["O", 0.8636, 0.0045, 0.5833], ["O", 0.2581, 0.5616, 0.5128], ["O", 0.7291, 0.9136, 0.956], ["O", 0.2892, 0.2145, 0.9558], ["O", 0.6394, 0.9732, 0.822], ["O", 0.7128, 0.3028, 0.7453], ["Sn", 0.1494, 0.6282, 0.8347], ["O", 0.5753, 0.1273, 0.7541], ["Sn", 0.5481, 0.7298, 0.7136], ["O", 0.8904, 0.3617, 0.4517], ["Sn", 0.0348, 0.5853, 0.926], ["O", 0.4274, 0.8576, 0.4438], ["O", 0.1915, 0.8629, 0.7802], ["O", 0.1668, 0.5572, 0.8901], ["O", 0.1617, 0.0391, 0.9725], ["O", 0.8476, 0.8475, 0.8581], ["O", 0.5414, 0.8939, 0.707], ["O", 0.4474, 0.737, 0.764], ["Sn", 0.5339, 0.131, 0.8122], ["O", 0.3169, 0.4567, 0.9563], ["O", 0.2621, 0.1712, 0.5657], ["Si", 0.2025, 0.0925, 0.5992], ["O", 0.4374, 0.5868, 0.5597], ["O", 0.0727, 0.8837, 0.5304], ["O", 0.8656, 0.6469, 0.7994], ["O", 0.5608, 0.7591, 0.9598], ["Si", 0.584, 0.8593, 0.8462], ["Si", 0.2824, 0.251, 0.6642], ["O", 0.353, 0.9866, 0.7325], ["O", 0.2547, 0.0119, 0.5115], ["O", 0.6675, 0.5999, 0.5711], ["O", 0.9035, 0.579, 0.7295], ["O", 0.9196, 0.0503, 0.6557], ["Sn", 0.7127, 0.0775, 0.5896], ["Si", 0.6601, 0.1926, 0.7233], ["O", 0.6491, 0.7462, 0.832], ["O", 0.9784, 0.4195, 0.6659], ["O", 0.6474, 0.266, 0.8193], ["Si", 0.6167, 0.5632, 0.6587], ["O", 0.453, 0.5197, 0.7986], ["O", 0.5664, 0.4008, 0.5583], ["O", 0.776, 0.2303, 0.5747], ["O", 0.9016, 0.3586, 0.9858], ["Si", 0.3782, 0.6219, 0.7817], ["Si", 0.9674, 0.3125, 0.9455], ["O", 0.4815, 0.3887, 0.8786], ["O", 0.0258, 0.8853, 0.6163], ["O", 0.1507, 0.1122, 0.7716], ["O", 0.1459, 0.5532, 0.6891], ["Sn", 0.1449, 0.673, 0.7308], ["O", 0.3604, 0.8758, 0.9846], ["Sn", 0.3694, 0.512, 0.6884], ["Si", 0.8687, 0.0278, 0.699], ["Sn", 0.3126, 0.1432, 0.7579], ["O", 0.0376, 0.4053, 0.9198], ["O", 0.5801, 0.1579, 0.6132], ["O", 0.6026, 0.8745, 0.8932], ["O", 0.8936, 0.2305, 0.92], ["O", 0.4018, 0.257, 0.7941], ["O", 0.8838, 0.7036, 0.6567], ["O", 0.4256, 0.6958, 0.4945], ["O", 0.0474, 0.6942, 0.5654], ["Si", 0.7546, 0.2945, 0.7905], ["O", 0.6414, 0.703, 0.6587], ["O", 0.7399, 0.7158, 0.921], ["O", 0.6456, 0.0556, 0.5378], ["Sn", 0.007, 0.1992, 0.7849], ["O", 0.1957, 0.3561, 0.6549], ["Si", 0.7914, 0.5753, 0.5514], ["O", 0.2759, 0.3181, 0.8757], ["O", 0.223, 0.7944, 0.7045], ["O", 0.6792, 0.5113, 0.9584], ["Sn", 0.3744, 0.3313, 0.9245], ["Sn", 0.8748, 0.5446, 0.673], ["O", 0.1977, 0.8251, 0.4733], ["O", 0.4515, 0.8569, 0.8362], ["O", 0.4085, 0.2784, 0.6465], ["O", 0.4021, 0.6905, 0.6781], ["Si", 0.3019, 0.1388, 0.5212], ["O", 0.7287, 0.4874, 0.658], ["Sn", 0.8508, 0.7454, 0.7488], ["Sn", 0.0478, 0.9411, 0.7685], ["O", 0.8785, 0.5531, 0.9482], ["Si", 0.4325, 0.966, 0.6929], ["O", 0.5182, 0.1539, 0.869], ["Si", 0.3478, 0.6531, 0.5316], ["Sn", 0.9726, 0.7569, 0.5113], ["Sn", 0.6312, 0.275, 0.887], ["O", 0.0317, 0.2513, 0.8424], ["O", 0.0534, 0.6359, 0.4828], ["O", 0.9917, 0.0357, 0.8167], ["O", 0.8374, 0.181, 0.7912], ["O", 0.3015, 0.5844, 0.7438], ["O", 0.0702, 0.0153, 0.4684], ["Si", 0.971, 0.0106, 0.6123], ["O", 0.1114, 0.5864, 0.9824], ["O", 0.5824, 0.0393, 0.464], ["O", 0.0173, 0.4983, 0.8385], ["Si", 0.2996, 0.7793, 0.6654], ["O", 0.6721, 0.2688, 0.4831], ["O", 0.7451, 0.5397, 0.8806], ["O", 0.0189, 0.3508, 0.7613], ["Si", 0.7552, 0.5772, 0.9261], ["O", 0.3819, 0.0452, 0.802], ["O", 0.4641, 0.0854, 0.6754], ["O", 0.1257, 0.438, 0.4681], ["O", 0.061, 0.4866, 0.5407], ["O", 0.2299, 0.462, 0.8224], ["Si", 0.6538, 0.8202, 0.9331], ["O", 0.2433, 0.9649, 0.5929], ["O", 0.6938, 0.7142, 0.7401], ["O", 0.8246, 0.8936, 0.6995], ["Si", 0.1684, 0.156, 0.949], ["Sn", 0.996, 0.8293, 0.8896], ["O", 0.4986, 0.9011, 0.5157], ["O", 0.2283, 0.7322, 0.6297], ["Sn", 0.3546, 0.8775, 0.7896], ["O", 0.7868, 0.4635, 0.5251], ["O", 0.0997, 0.5246, 0.6148], ["O", 0.813, 0.0971, 0.8658], ["O", 0.5318, 0.5239, 0.6243], ["Si", 0.1535, 0.939, 0.4946], ["O", 0.8933, 0.8411, 0.4633], ["Sn", 0.8155, 0.9879, 0.8234], ["O", 0.679, 0.9365, 0.6247], ["O", 0.4385, 0.1236, 0.518], ["Sn", 0.1232, 0.3853, 0.8638], ["Si", 0.5013, 0.8041, 0.4824], ["O", 0.7616, 0.1091, 0.7081], ["Sn", 0.9469, 0.4921, 0.7834], ["O", 0.3857, 0.3841, 0.4521]]}, "structure_after_r2scan": {"lattice_angstrom": [[11.814, 0.0, 0.0], [0.0, 11.814, 0.0], [0.0, 0.0, 34.047]], "sites_fractional": [["Ga", 0.9736, 0.9552, 0.4315], ["Ga", 0.233, 0.3356, 0.4552], ["Ga", 0.9942, 0.4488, 0.4299], ["Ga", 0.274, 0.803, 0.4307], ["Ga", 0.5024, 0.9911, 0.4226], ["Ga", 0.7563, 0.2905, 0.4418], ["Ga", 0.4731, 0.4566, 0.4205], ["Ga", 0.7457, 0.7855, 0.4413], ["As", 0.1329, 0.3556, 0.3859], ["Sb", 0.3611, 0.1331, 0.3918], ["As", 0.1215, 0.874, 0.3849], ["Sb", 0.3675, 0.6312, 0.3927], ["As", 0.6315, 0.3708, 0.3875], ["Sb", 0.8603, 0.1222, 0.3981], ["As", 0.6371, 0.8767, 0.3841], ["Sb", 0.8716, 0.6238, 0.3981], ["Ga", 0.0003, 0.2348, 0.3492], ["Ga", 0.2373, 0.0058, 0.3465], ["Ga", 0.004, 0.7397, 0.3482], ["Ga", 0.2383, 0.4997, 0.3476], ["Ga", 0.5057, 0.2437, 0.3477], ["Ga", 0.7468, 0.009, 0.3458], ["Ga", 0.5102, 0.7465, 0.3476], ["Ga", 0.7443, 0.5069, 0.3484], ["As", 0.125, 0.125, 0.3036], ["Sb", 0.375, 0.375, 0.3036], ["As", 0.125, 0.625, 0.3036], ["Sb", 0.375, 0.875, 0.3036], ["As", 0.625, 0.125, 0.3036], ["Sb", 0.875, 0.375, 0.3036], ["As", 0.625, 0.625, 0.3036], ["Sb", 0.875, 0.875, 0.3036], ["Ga", 0.0087, 0.0, 0.2602], ["Ga", 0.2413, 0.25, 0.2602], ["Ga", 0.0087, 0.5, 0.2602], ["Ga", 0.2413, 0.75, 0.2602], ["Ga", 0.5087, 0.0, 0.2602], ["Ga", 0.7413, 0.25, 0.2602], ["Ga", 0.5087, 0.5, 0.2602], ["Ga", 0.7413, 0.75, 0.2602], ["As", 0.125, 0.375, 0.2169], ["Sb", 0.375, 0.125, 0.2169], ["As", 0.125, 0.875, 0.2169], ["Sb", 0.375, 0.625, 0.2169], ["As", 0.625, 0.375, 0.2169], ["Sb", 0.875, 0.125, 0.2169], ["As", 0.625, 0.875, 0.2169], ["Sb", 0.875, 0.625, 0.2169], ["Ga", 0.0087, 0.25, 0.1735], ["Ga", 0.2413, 0.0, 0.1735], ["Ga", 0.0087, 0.75, 0.1735], ["Ga", 0.2413, 0.5, 0.1735], ["Ga", 0.5087, 0.25, 0.1735], ["Ga", 0.7413, 0.0, 0.1735], ["Ga", 0.5087, 0.75, 0.1735], ["Ga", 0.7413, 0.5, 0.1735], ["As", 0.125, 0.125, 0.1301], ["Sb", 0.375, 0.375, 0.1301], ["As", 0.125, 0.625, 0.1301], ["Sb", 0.375, 0.875, 0.1301], ["As", 0.625, 0.125, 0.1301], ["Sb", 0.875, 0.375, 0.1301], ["As", 0.625, 0.625, 0.1301], ["Sb", 0.875, 0.875, 0.1301], ["Ga", 0.0131, 0.995, 0.0868], ["Ga", 0.2448, 0.2479, 0.087], ["Ga", 0.0018, 0.5126, 0.0875], ["Ga", 0.2497, 0.7391, 0.0872], ["Ga", 0.5021, 0.0116, 0.0872], ["Ga", 0.7446, 0.2409, 0.0859], ["Ga", 0.5156, 0.4961, 0.0839], ["Ga", 0.7367, 0.7518, 0.0858], ["As", 0.1338, 0.3906, 0.0506], ["Sb", 0.3804, 0.1379, 0.0396], ["As", 0.1348, 0.8681, 0.047], ["Sb", 0.3803, 0.623, 0.0398], ["As", 0.6388, 0.3709, 0.0423], ["Sb", 0.8693, 0.103, 0.0421], ["As", 0.6129, 0.8809, 0.0477], ["Sb", 0.8742, 0.636, 0.0398], ["Ga", 0.9924, 0.2723, 0.0224], ["Ga", 0.2602, 0.9797, 0.004], ["Ga", 0.0412, 0.7406, 0.9993], ["Ga", 0.2311, 0.509, 0.9974], ["Ga", 0.544, 0.2376, 0.9949], ["Ga", 0.7073, 0.9993, 0.9972], ["Ga", 0.4701, 0.7963, 0.0009], ["Ga", 0.7762, 0.4773, 0.9965], ["O", 0.0745, 0.6176, 0.781], ["O", 0.8145, 0.6952, 0.525], ["O", 0.0523, 0.1136, 0.5993], ["Si", 0.0922, 0.4666, 0.6579], ["O", 0.2232, 0.1475, 0.6446], ["O", 0.9362, 0.6787, 0.8834], ["O", 0.1101, 0.8006, 0.8543], ["O", 0.2886, 0.7045, 0.8135], ["Sn", 0.7836, 0.692, 0.853], ["Si", 0.1202, 0.5442, 0.5028], ["O", 0.8732, 0.5551, 0.5834], ["Sn", 0.3714, 0.4034, 0.8295], ["O", 0.7994, 0.4204, 0.8021], ["O", 0.5136, 0.2929, 0.9452], ["O", 0.9612, 0.0539, 0.7275], ["Si", 0.5356, 0.535, 0.5764], ["O", 0.3464, 0.9077, 0.6607], ["O", 0.5367, 0.565, 0.7018], ["O", 0.0614, 0.2479, 0.9714], ["Sn", 0.7598, 0.8226, 0.6477], ["O", 0.9867, 0.9933, 0.9104], ["Sn", 0.6826, 0.3329, 0.5356], ["O", 0.9998, 0.8005, 0.7383], ["O", 0.5899, 0.2497, 0.6848], ["O", 0.8519, 0.9096, 0.7779], ["O", 0.2801, 0.2492, 0.7129], ["Si", 0.5321, 0.0461, 0.5092], ["O", 0.6182, 0.7695, 0.4706], ["O", 0.2628, 0.7629, 0.5526], ["Sn", 0.964, 0.1379, 0.8828], ["O", 0.6429, 0.129, 0.9837], ["Si", 0.5023, 0.1973, 0.653], ["O", 0.1184, 0.1749, 0.9048], ["Si", 0.0096, 0.5669, 0.5781], ["O", 0.0262, 0.767, 0.9457], ["Sn", 0.1416, 0.8299, 0.5873], ["O", 0.233, 0.2351, 0.4936], ["O", 0.8544, 0.034, 0.5779], ["O", 0.2506, 0.5718, 0.5124], ["O", 0.7327, 0.9082, 0.9559], ["O", 0.2837, 0.2218, 0.9548], ["O", 0.6292, 0.9867, 0.8229], ["O", 0.6981, 0.3068, 0.7455], ["Sn", 0.1383, 0.6431, 0.8363], ["O", 0.5589, 0.1337, 0.7542], ["Sn", 0.5353, 0.7391, 0.7134], ["O", 0.8886, 0.3605, 0.45], ["Sn", 0.0269, 0.5976, 0.9273], ["O", 0.4222, 0.8634, 0.4442], ["O", 0.1768, 0.8743, 0.7809], ["O", 0.1577, 0.5708, 0.8906], ["O", 0.1564, 0.0465, 0.9723], ["O", 0.8418, 0.86, 0.8581], ["O", 0.5294, 0.9024, 0.7059], ["O", 0.4363, 0.7477, 0.7642], ["Sn", 0.5216, 0.1391, 0.8123], ["O", 0.3043, 0.4691, 0.9539], ["O", 0.253, 0.1763, 0.5675], ["Si", 0.1893, 0.1008, 0.6012], ["O", 0.4221, 0.6001, 0.5627], ["O", 0.0608, 0.8897, 0.5297], ["O", 0.8517, 0.6585, 0.8007], ["O", 0.5552, 0.7631, 0.9591], ["Si", 0.5759, 0.8711, 0.8467], ["Si", 0.2701, 0.26, 0.6654], ["O", 0.3404, 0.9924, 0.7341], ["O", 0.2426, 0.0193, 0.513], ["O", 0.6537, 0.6083, 0.5701], ["O", 0.8958, 0.5914, 0.7311], ["O", 0.8922, 0.0594, 0.6528], ["Sn", 0.7004, 0.0897, 0.5896], ["Si", 0.6472, 0.1959, 0.7237], ["O", 0.6432, 0.7604, 0.8314], ["O", 0.9644, 0.4253, 0.6678], ["O", 0.6391, 0.2714, 0.8202], ["Si", 0.6053, 0.5701, 0.6594], ["O", 0.4402, 0.5317, 0.7985], ["O", 0.5463, 0.4139, 0.5554], ["O", 0.7516, 0.2503, 0.5777], ["O", 0.8988, 0.3677, 0.987], ["Si", 0.3657, 0.6346, 0.7821], ["Si", 0.9634, 0.3234, 0.9467], ["O", 0.4726, 0.3977, 0.8775], ["O", 0.9995, 0.8958, 0.6132], ["O", 0.1378, 0.1244, 0.7703], ["O", 0.1297, 0.5631, 0.6895], ["Sn", 0.1284, 0.6818, 0.7316], ["O", 0.358, 0.8831, 0.983], ["Sn", 0.3561, 0.5216, 0.6903], ["Si", 0.8545, 0.0315, 0.6978], ["Sn", 0.3016, 0.1513, 0.7585], ["O", 0.0338, 0.4165, 0.9212], ["O", 0.5611, 0.1546, 0.6138], ["O", 0.5972, 0.8845, 0.8936], ["O", 0.8866, 0.2456, 0.9205], ["O", 0.3905, 0.2676, 0.7943], ["O", 0.8741, 0.7023, 0.6523], ["O", 0.4161, 0.7075, 0.4972], ["O", 0.0314, 0.7003, 0.566], ["Si", 0.744, 0.3027, 0.7903], ["O", 0.6288, 0.7099, 0.6576], ["O", 0.7274, 0.7169, 0.9176], ["O", 0.6363, 0.0749, 0.5369], ["Sn", 0.9998, 0.2144, 0.7871], ["O", 0.1824, 0.3645, 0.6557], ["Si", 0.7759, 0.5823, 0.5495], ["O", 0.2661, 0.3294, 0.8754], ["O", 0.2079, 0.8024, 0.7056], ["O", 0.6727, 0.5103, 0.957], ["Sn", 0.3633, 0.3423, 0.9242], ["Sn", 0.8623, 0.5514, 0.6759], ["O", 0.1939, 0.8312, 0.4739], ["O", 0.4435, 0.8677, 0.8366], ["O", 0.396, 0.2857, 0.647], ["O", 0.3869, 0.6991, 0.6781], ["Si", 0.2904, 0.1453, 0.5229], ["O", 0.7168, 0.4936, 0.6606], ["Sn", 0.8372, 0.7576, 0.7512], ["Sn", 0.0353, 0.954, 0.7676], ["O", 0.8704, 0.561, 0.9474], ["Si", 0.4176, 0.9733, 0.694], ["O", 0.5045, 0.1605, 0.8693], ["Si", 0.335, 0.6648, 0.5335], ["Sn", 0.9606, 0.7622, 0.5118], ["Sn", 0.612, 0.2819, 0.8874], ["O", 0.0235, 0.2643, 0.8439], ["O", 0.0444, 0.6441, 0.4828], ["O", 0.9825, 0.0471, 0.8163], ["O", 0.8307, 0.1924, 0.7904], ["O", 0.2869, 0.5967, 0.7448], ["O", 0.0664, 0.0191, 0.4667], ["Si", 0.9525, 0.025, 0.6104], ["O", 0.1047, 0.5962, 0.9828], ["O", 0.5743, 0.0517, 0.4636], ["O", 0.0053, 0.5095, 0.8401], ["Si", 0.2838, 0.788, 0.6664], ["O", 0.6593, 0.2816, 0.4819], ["O", 0.7412, 0.5424, 0.879], ["O", 0.0123, 0.3655, 0.7636], ["Si", 0.7474, 0.578, 0.9248], ["O", 0.3685, 0.055, 0.8033], ["O", 0.4462, 0.0941, 0.6772], ["O", 0.1211, 0.4484, 0.4676], ["O", 0.0536, 0.4943, 0.5405], ["O", 0.2192, 0.4759, 0.8229], ["Si", 0.6483, 0.8246, 0.9328], ["O", 0.2244, 0.9718, 0.5947], ["O", 0.686, 0.7192, 0.7362], ["O", 0.8134, 0.8964, 0.6977], ["Si", 0.1621, 0.1634, 0.949], ["Sn", 0.9881, 0.8419, 0.891], ["O", 0.4938, 0.9128, 0.5156], ["O", 0.2085, 0.7432, 0.6311], ["Sn", 0.3393, 0.8861, 0.792], ["O", 0.767, 0.4733, 0.5218], ["O", 0.0817, 0.5293, 0.6154], ["O", 0.8048, 0.1125, 0.8658], ["O", 0.524, 0.5272, 0.6245], ["Si", 0.1453, 0.9437, 0.4949], ["O", 0.8854, 0.8448, 0.4627], ["Sn", 0.8064, 0.9999, 0.8245], ["O", 0.6785, 0.9364, 0.6196], ["O", 0.4264, 0.1321, 0.5172], ["Sn", 0.114, 0.4001, 0.8651], ["Si", 0.4937, 0.8123, 0.4838], ["O", 0.7474, 0.1091, 0.7101], ["Sn", 0.936, 0.5047, 0.7855], ["O", 0.3782, 0.3644, 0.4433]]}, "definitions": "The barrier for holes is the channel's valence edge less the insulator's, and that for electrons is the insulator's conduction edge less the channel's. By our own rule, the glass's valence edge passes over one filled level for every 20 anions, which in oxides usually puts it 0.2 to 0.7 eV under the highest, and with nitrogen can put it further. Its conduction edge passes over up to as many empty levels that are spread over fewer than ten atoms.", "notes_on_the_results": {"why_null": "Most of this design's stacks have no gap, so charge can cross their interfaces and pin the line-up. The mean barriers are left null, as are those of each stack with no gap."}, "run_times": ["r²SCAN and HSE06 on the channel's crystal in our DFT code (8 atoms): 91 s on 16 vCPUs (AMD EPYC).", "melt, quench and vibrations of the glass with PET-MAD, 6 runs (114 atoms): 2,376 to 2,597 s each on 4 vCPUs (AMD EPYC).", "r²SCAN relaxation of the glass in our DFT code, 6 runs (114 atoms): 171 to 1,532 s each on 16 vCPUs (AMD EPYC, Intel Xeon).", "levels of the glass in our DFT code, once with HSE06 and twice with dielectric-dependent PBE0, 6 runs (114 atoms): 334 to 746 s each on 16 vCPUs (AMD EPYC, Intel Xeon).", "melt and quench of the insulator on the channel with PET-MAD, 10 runs (256 atoms): 455 to 1,346 s each on 16 vCPUs (AMD EPYC, Intel Xeon).", "r²SCAN relaxation of the stack in our DFT code, 10 runs (256 atoms): 299 to 738 s each on 16 vCPUs (AMD EPYC, Intel Xeon)."]}